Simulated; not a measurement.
{"formula": "EuCu3Mn4O12", "space_group": "Im-3", "property": "Bader charges", "method": {"name": "r²SCAN+U (U = 3 eV on Cu and 1.7 eV on Mn), with Bader's analysis of the density", "program": "our DFT code", "known_error": "In our tests on over 100 crystals, our DFT code's and VASP's mean charges of an element differed by 0.01 e in the median, and by about 0.3 e at most, in perchlorates, where our DFT code's match a calculation with all the electrons."}, "notes": ["A Bader charge is not an oxidation state: in a salt it's usually smaller, and in an alloy it also counts how the atoms share the space.", "Our own script averages the atoms' charges, and gives any maximum of the density on a bond between two like atoms of a non-metal or metalloid to those atoms.", "Electrons between the atoms, as in an electride, count as an atom's unless the density has a maximum there.", "The remaining notes are on the crystal's structure and ground state.", "r²SCAN puts Eu's filled 4f levels too high, which narrows the gap of a compound of divalent Eu or closes it, and its volume can be 5% too small. It also binds trivalent Eu too weakly, by about 0.6 eV for each Eu atom beyond its usual error, in our test against measurement.", "r²SCAN+U can choose the wrong magnetic order, or give one to a crystal that really has none."], "caution": "The crystal's structure or ground state is in some doubt; see the notes after the results.", "values": {"mean_charges_e": {"Eu": 2.03, "Cu": 1.23, "Mn": 1.98, "O": -1.14}, "mean_basin_volumes_Å3": {"Eu": 13.3, "Cu": 9.3, "Mn": 6.7, "O": 10.3}}, "structure": {"cell": {"a": 7.273}, "sites": [["Eu", "2a", 0, 0, 0], ["Cu", "6b", 0, 0.5, 0.5], ["Mn", "8c", 0.25, 0.25, 0.25], ["O", "24g", 0, 0.1807, 0.3002]], "relaxed_in": "r²SCAN+U (U = 3 eV on Cu and 1.7 eV on Mn)", "starting_structure": "a calculated one from the Materials Project"}, "ground_state": {"method": "r²SCAN+U", "program": "our DFT code", "energy_above_hull_meV_per_atom": 0, "magnetic_order": "ferrimagnetic", "kind_of_order_is_decided_in_this_method": false}, "notes_on_the_results": {"notes": ["The remaining notes are on the crystal's structure and ground state.", "Its Eu has a moment of about 6 μB, which marks it as trivalent, or nearly so. The real trivalent ion has no moment in its ground state, since its orbital moment, which is left out here, cancels its spin. r²SCAN+U also puts its one empty majority-spin 4f level at or just above the Fermi level, which closes any real gap or makes it far too narrow.", "The magnetic order is undecided, since the states that were compared may fill their orbitals differently.", "The crystal comes out as a metal with its U, which suits insulators: a U favours moments, and an order of charges or orbitals that would open a gap can be missed."]}, "run_times": {"this_property": ["Our DFT code, r²SCAN+U single point with Bader charges (20 atoms, 8×8×8 k-mesh, spin-polarised): 1.8 min on 16 vCPUs (AMD EPYC)."]}}